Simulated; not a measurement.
{"formula": "Sc3FeAu2", "space_group": "P4/mmm", "property": "altermagnetism and spin splitting", "method": {"name": "r²SCAN", "program": "dft", "known_error": "Its classing of a given order agreed with a second analysis for all 137 antiferromagnets in our tests, so it is as sure as the calculated order and structure."}, "notes": ["The values leave out spin–orbit coupling.", "The remaining notes are on the crystal's structure and ground state.", "r²SCAN puts the magnetic metals Cr, Fe and Co too low in energy beside many of their compounds, so one that has been made can seem unstable, most of all where that element is among its competing phases.", "r²SCAN can give a metal moments that are too large, or that the real one lacks, and can choose the wrong order."], "values": {"is_altermagnet": false, "largest_spin_moment_within_a_sphere_μB": 2.39}, "structure": {"cell": {"a": 3.306, "c": 10.109}, "sites": [["Sc", "1a", 0, 0, 0], ["Sc", "2g", 0, 0, 0.3469], ["Fe", "1d", 0.5, 0.5, 0.5], ["Au", "2h", 0.5, 0.5, 0.1711]], "relaxed_in": "r²SCAN", "starting_structure": "a calculated one from the Alexandria database"}, "ground_state": {"method": "r²SCAN", "program": "dft", "energy_above_hull_meV_per_atom": 93, "magnetic_order": "antiferromagnetic"}, "notes_on_the_results": {"notes": ["In the calculated order, spins are parallel out to 9.92 Å, and opposed in all of the Fe–Fe pairs at 10.11 Å and in none at 10.45 Å. The real crystal's pattern can be another.", "It isn't an altermagnet, since a translation takes one spin's atoms to the other's, which makes the two spins' bands the same at every k-point. None of the orders that were searched is one."]}}